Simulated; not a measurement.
{"material": "amorphous Hf₆₃Si₃₁Sr₆ oxynitride with 33% N", "family": "amorphous high-κ oxides", "design": {"base": "Hf", "second": "Si", "second_percent": 31, "third": "Sr", "third_percent": 6, "fourth": null, "fourth_percent": 0, "nitrogen": 33}, "nominal_atomic_percent": {"Hf": 23.64, "N": 20.62, "O": 41.86, "Si": 11.63, "Sr": 2.25}, "method": "One cell of this glass, which learned potentials quenched from the melt and DFT then relaxed. One cell's values scatter about the glass's. Springs kept the hot anions from pairing. So fast a quench leaves more disorder than a real glass has, and the composition may really crystallise or unmix. VASP then calculated the cells in r²SCAN+rVV10 at one k-point, without spin. A cell counts as relaxed if no force is over 0.15 eV/Å. A learned potential proposes how the ions follow a strain or a field, and directions in which it slides are pinned. That can leave one cell's modulus a fifth too high. The moduli are Voigt's averages, an upper bound. Neighbours are counted within 1.32 times the cation's usual distance to its three nearest anions, and their means are over the cations. The mean bond length averages each kind of bond's median. The formation energy is from the elements' crystals and molecules, whose runs had their own cutoff and k-meshes, with no correction. The electrons' responses are plain r²SCAN's. The spectrum is of independent electrons on a finer mesh, with the empty bands raised by HSE06's shift. Tauc's line is fitted where α is 30,000 to 200,000 per cm, and no gap is given where it ends well below the cells' lowest transitions. The index is at 633 nm, from ε∞ in a finite field, with that spectrum's dispersion.", "check_against_measurements": {"summary": "Against measurements on dense films and bulk glasses of oxides and oxynitrides, this method's mean error, and its root-mean-square error in a change, were: density 1% low and 5% (45 cases); Young's modulus 18% low and 21% (29 cases); index 1% high and 3% (34 cases); dielectric constant κ 3% low and 37% (76 cases); Tauc gap 13% low and 23% (31 cases, and 1 with no value). Over amorphous materials of all sorts, they were 1% high and 2% for 50 bond lengths, and 1% high and 13% for 53 coordination numbers. No formation energy or thermal conductivity was compared.", "properties": {"density": {"bar": "met", "least_change_taken_as_resolved": "12%"}, "Young's modulus": {"bar": "missed, with an error in a change of 21% (23% among films), against a bar of 11% and 64% for predicting no change", "least_change_taken_as_resolved": "26%"}, "refractive index": {"bar": "missed, with an error in a change of 4.1% among films, against a bar of 3.5% and 19% for predicting no change", "least_change_taken_as_resolved": "7%"}, "dielectric constant κ": {"bar": "missed, with an error in a change of 37% (45% among films), against a bar of 15% and 90% for predicting no change", "least_change_taken_as_resolved": "57%"}, "Tauc gap": {"bar": "missed, with an error in a change of 23%, against a bar of 9% and 39% for predicting no change", "least_change_taken_as_resolved": "26%"}, "mean bond length": {"bar": "missed, with an error in a change of 2.7% among films, against a bar of 2% and 22% for predicting no change", "least_change_taken_as_resolved": "4%"}, "mean coordination number": {"bar": "missed, with an error in a change of 13% (15% among films), against a bar of 10% and 69% for predicting no change", "least_change_taken_as_resolved": "17%"}}}, "atoms_in_the_cell": {"Hf": 23, "N": 20, "O": 40, "Si": 11, "Sr": 2}, "density_g_per_cm3": 7.248, "youngs_modulus_gpa": 126.295, "mean_coordination": 5.417, "mean_bond_length_angstrom": 2.049, "formation_energy_ev_per_atom": -2.76, "bulk_modulus_gpa": 119.376, "shear_modulus_gpa": 47.706, "failures": [], "structure_from_the_learned_potential": {"cubic_cell_side_angstrom": 10.831, "positions_angstrom": {"Hf": [[8.628, 9.04, 0.828], [10.587, 10.602, 8.487], [9.602, 0.522, 3.869], [2.476, 6.824, 6.389], [2.539, 0.291, 10.041], [8.291, 4.906, 5.184], [10.689, 4.015, 2.731], [6.057, 2.44, 3.671], [7.984, 9.585, 6.741], [9.665, 0.981, 0.537], [2.911, 8.339, 9.331], [6.987, 7.928, 3.961], [10.329, 7.037, 8.053], [6.259, 0.218, 9.407], [7.288, 3.732, 0.29], [10.823, 8.27, 4.423], [4.674, 3.215, 8.978], [2.979, 5.889, 0.585], [7.622, 5.299, 8.145], [7.449, 1.796, 6.644], [9.765, 2.882, 8.572], [1.431, 3.198, 10.608], [4.171, 2.065, 1.109]], "N": [[2.934, 3.76, 1.146], [9.663, 10.452, 2.059], [4.247, 10.002, 9.852], [4.074, 5.962, 5.303], [8.029, 0.452, 8.101], [7.177, 5.848, 3.652], [3.533, 5.79, 2.598], [0.694, 5.47, 0.795], [0.643, 3.914, 8.827], [8.408, 3.521, 7.232], [1.555, 9.725, 8.778], [3.14, 2.171, 9.872], [7.48, 0.153, 0.395], [9.232, 5.378, 9.412], [8.924, 4.882, 1.395], [5.562, 1.812, 7.732], [1.557, 6.748, 8.48], [6.429, 6.972, 8.66], [2.158, 7.844, 0.456], [10.015, 7.468, 0.056]], "O": [[2.869, 0.539, 1.186], [0.472, 7.37, 6.175], [6.198, 3.392, 1.867], [10.598, 1.461, 7.382], [9.731, 10.126, 10.22], [0.188, 10.17, 4.682], [1.682, 4.037, 3.619], [5.725, 2.075, 10.486], [5.007, 3.318, 5.468], [1.995, 4.884, 6.782], [6.2, 9.527, 7.927], [4.039, 2.866, 3.191], [6.534, 5.322, 6.296], [6.472, 8.116, 6.049], [2.949, 4.778, 9.588], [4.032, 7.862, 7.501], [4.945, 7.921, 3.517], [6.339, 4.33, 9.491], [8.967, 6.198, 6.813], [7.606, 3.064, 4.78], [6.784, 8.465, 0.03], [2.415, 7.665, 4.468], [5.409, 0.795, 2.267], [6.74, 5.95, 0.678], [8.793, 8.487, 4.869], [0.44, 1.289, 9.961], [8.3, 0.264, 5.465], [7.743, 1.317, 2.927], [6.927, 9.58, 2.672], [8.275, 7.534, 2.224], [9.611, 8.899, 7.711], [9.965, 5.149, 4.19], [4.523, 7.006, 10.577], [10.38, 2.327, 3.854], [0.031, 2.626, 1.206], [4.446, 4.595, 7.576], [5.738, 1.03, 5.247], [0.341, 7.711, 2.559], [8.719, 2.557, 10.326], [3.144, 1.495, 6.327]], "Si": [[4.666, 1.789, 6.248], [6.148, 7.084, 10.35], [7.787, 5.988, 2.076], [0.636, 7.346, 1.011], [3.775, 6.845, 3.905], [6.948, 0.23, 1.997], [9.872, 5.721, 0.12], [5.687, 8.01, 7.532], [3.075, 4.149, 2.801], [4.994, 4.849, 6.098], [1.797, 5.047, 8.41]], "Sr": [[1.258, 2.67, 5.757], [4.292, 9.298, 1.561]]}}, "structure_relaxed_by_dft": {"cubic_cell_side_angstrom": 10.807, "positions_angstrom": {"Hf": [[8.622, 9.019, 0.816], [10.564, 10.585, 8.455], [9.594, 0.519, 3.864], [2.46, 6.818, 6.37], [2.518, 0.271, 10.06], [8.284, 4.895, 5.196], [10.666, 4.021, 2.722], [6.047, 2.437, 3.669], [7.963, 9.553, 6.717], [9.646, 0.982, 0.526], [2.906, 8.314, 9.297], [6.981, 7.915, 3.944], [10.314, 7.031, 8.055], [6.246, 0.232, 9.371], [7.252, 3.718, 0.281], [0.007, 8.232, 4.411], [4.647, 3.207, 8.968], [2.986, 5.88, 0.578], [7.588, 5.287, 8.128], [7.434, 1.787, 6.609], [9.738, 2.891, 8.555], [1.43, 3.197, 10.588], [4.166, 2.059, 1.121]], "N": [[2.94, 3.761, 1.148], [9.647, 10.425, 2.047], [4.233, 9.978, 9.831], [4.053, 5.95, 5.286], [8.014, 0.451, 8.091], [7.155, 5.83, 3.654], [3.552, 5.791, 2.581], [0.681, 5.438, 0.792], [0.657, 3.894, 8.79], [8.389, 3.52, 7.195], [1.539, 9.69, 8.752], [3.141, 2.141, 9.901], [7.468, 0.169, 0.391], [9.202, 5.303, 9.392], [8.904, 4.855, 1.409], [5.549, 1.801, 7.725], [1.576, 6.72, 8.46], [6.413, 6.971, 8.643], [2.149, 7.822, 0.46], [9.987, 7.437, 10.805]], "O": [[2.869, 0.514, 1.222], [0.464, 7.373, 6.186], [6.172, 3.39, 1.867], [10.557, 1.471, 7.336], [9.723, 10.103, 10.204], [0.208, 10.133, 4.663], [1.685, 4.062, 3.604], [5.713, 2.098, 10.474], [5.013, 3.302, 5.465], [1.98, 4.873, 6.744], [6.18, 9.523, 7.898], [4.028, 2.86, 3.195], [6.515, 5.323, 6.284], [6.467, 8.093, 6.031], [2.945, 4.73, 9.572], [4.022, 7.851, 7.476], [4.937, 7.927, 3.53], [6.306, 4.326, 9.457], [8.944, 6.199, 6.818], [7.607, 3.06, 4.76], [6.76, 8.462, 0.045], [2.387, 7.644, 4.44], [5.406, 0.793, 2.27], [6.737, 5.93, 0.658], [8.784, 8.467, 4.858], [0.432, 1.297, 9.91], [8.292, 0.258, 5.447], [7.74, 1.319, 2.93], [6.926, 9.561, 2.663], [8.244, 7.513, 2.199], [9.571, 8.88, 7.717], [9.966, 5.138, 4.212], [4.509, 6.994, 10.551], [10.364, 2.327, 3.839], [0.038, 2.624, 1.195], [4.414, 4.582, 7.558], [5.722, 1.015, 5.23], [0.281, 7.673, 2.529], [8.685, 2.553, 10.3], [3.126, 1.491, 6.329]], "Si": [[4.654, 1.767, 6.243], [6.133, 7.082, 10.329], [7.767, 5.962, 2.078], [0.618, 7.316, 0.986], [3.771, 6.84, 3.892], [6.945, 0.237, 1.991], [9.837, 5.687, 0.115], [5.673, 8.004, 7.51], [3.084, 4.156, 2.796], [4.977, 4.841, 6.084], [1.807, 5.026, 8.378]], "Sr": [[1.24, 2.688, 5.738], [4.298, 9.294, 1.59]]}}, "run_times": ["melt and quench on the learned potential PET-MAD-S 1.6 (with VASP's single points, to correct its pressure), 6 runs (96 to 99 atoms): 5,902 to 8,012 s each on 4 vCPUs (AMD EPYC).", "r²SCAN+rVV10 relaxation in VASP, 6 runs (96 to 99 atoms): 249 to 1,085 s each on 16 vCPUs (AMD EPYC, Intel Xeon).", "r²SCAN response to a field in VASP, 4 runs (96 to 99 atoms): 845 to 1,856 s each on 16 vCPUs (AMD EPYC, Intel Xeon).", "r²SCAN+rVV10 force constants in VASP, 4 runs (96 to 99 atoms): 597 to 1,650 s each on 16 vCPUs (AMD EPYC).", "r²SCAN+rVV10 elastic constants in VASP, 6 runs (96 to 99 atoms): 692 to 1,904 s each on 16 vCPUs (AMD EPYC, Intel Xeon).", "HSE06 levels in VASP, 4 runs (96 to 99 atoms): 199 to 263 s each on 16 vCPUs (AMD EPYC, Intel Xeon).", "r²SCAN optical spectrum in VASP, 4 runs (96 to 99 atoms): 680 to 876 s each on 16 vCPUs (AMD EPYC, Intel Xeon)."]}